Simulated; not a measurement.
{"formula": "ScHf4N5", "space_group": "I4/m", "property": "dilute substitutional solute", "of": {"solute": "Cu"}, "method": {"name": "r²SCAN supercell, relaxed in a fixed cell and corrected for its strain", "program": "dft", "known_error": "In pure non-magnetic metals, plain r²SCAN missed 22 measured heats of solution by 0.13 eV on average and up to 0.5, 32 changes of volume by 0.6 Å³ and up to 3.8, with transition metals' the worst, and 18 bindings with a vacancy by 0.07 eV and up to 0.2, and all three heats at saturation were 0.3 to 0.7 eV too high; no compound was checked."}, "notes": ["One atom of Cu took the place of one of Hf or Sc or N in a supercell of 80 atoms that repeats every 10.1 Å, and the atoms were relaxed in the fixed cell. Each of four unlike sites was calculated.", "An element's sites are numbered in the order in which the structure lists them.", "The values leave out spin–orbit coupling."], "caution": "Some of these results are doubtful; see the notes after them.", "structure": {"cell": {"a": 7.139, "c": 4.519}, "sites": [["Sc", "2a", 0, 0, 0], ["Hf", "8h", 0.201, 0.3974, 0], ["N", "2b", 0, 0, 0.5], ["N", "8h", 0.0987, 0.6992, 0]], "relaxed_in": "r²SCAN", "starting_structure": "a calculated one from the Alexandria database"}, "values": {"replaces": "Hf", "heat_of_solution_from_its_element_eV": 1.4, "chemical_potential_of_the_replaced_atom_for_that_heat_from_its_element_eV": -2.08, "heat_of_solution_at_saturation_eV": 1.4, "change_of_volume_Å3_per_solute_atom": -0.7}, "ground_state": {"method": "r²SCAN", "program": "dft", "energy_above_hull_meV_per_atom": 10, "magnetic_order": "none"}, "notes_on_the_results": {"notes": ["Its heat of solution on Hf is 1.40 eV, counted from fcc Cu (space group Fm-3m). That is for the growth of the host that favours the solute most, with a chemical potential, counted from the element at 0 K, of −2.08 eV for Hf, in equilibrium with solid HfN from OQMD and solid Hf₁₁N₁₂ from OQMD. The heat would be 1.46 eV on Sc, 2.76 eV on N2 and 2.91 eV on N1, in the growth that favours each. So those differences needn't be site preferences. The Cu prefers the site of Hf to that of Sc by 0.06 eV where the host is grown poorest in Hf or Sc, and the site of N2 to that of Hf by 0.35 eV where it is poorest in N. None of the compounds of Cu that were calculated would form first in that growth, so the heat at saturation is the same. The higher the heat at saturation, the less dissolves.", "With the Cu on Hf, relaxing moves the nearest atoms: 6 N by 0.07 Å outwards on average. The Cu ends 0.41 Å off the site, and as nearest neighbours has 6 N at 2.04 to 2.68 Å. By the cell's stress and the host's bulk modulus, each atom of Cu would shrink the crystal by 0.7 Å³, or 6% of a mean atom's volume. The Cu has next to no moment.", "On Sc the Cu would change the volume by −0.4 Å³, and has 6 N at 2.09 to 2.61 Å. On N2 it would change the volume by +11.2 Å³, and has 1 Sc at 2.34 Å and 5 Hf at 2.37 to 2.40 Å. On N1 it would change the volume by +11.1 Å³, and has 2 Sc at 2.37 Å and 4 Hf at 2.39 Å.", "No site between the atoms was calculated. Each cell was relaxed again after the Cu had been pushed 0.3 Å off its place, so that no symmetry could hold it. That lowered the cell's energy by 0.05 eV for the lone Cu on Sc, and the results above are for that form. A lower form may still have been missed. Zero-point motion and the entropy of vibrations are left out."]}, "run_times": {"this_property": ["Choice of a supercell: 2 s on 16 vCPUs (AMD EPYC).", "r²SCAN single point, 13 runs: from 27 s (10 atoms, 1,152 k-points) to 5.8 min (80 atoms, 144 k-points) on 16 vCPUs, summing to 27 min.", "r²SCAN relaxation in a fixed cell, 13 runs (80 atoms, 16 k-points): from 37 s (4 steps) to 3.9 min (5 steps) on 16 vCPUs, summing to 24 min.", "Together these used 13 vCPU-hours.", "Its runs, timed or not, include those on the perfect crystal, but not any shared ones behind its elements' energies and its competing phases."]}}